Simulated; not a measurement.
{"material": "amorphous Si₅₈Al₁₇Ge₁₃Y₁₂ oxide", "family": "silicate glasses and oxynitrides", "design": {"base": "Si", "second": "Y", "second_percent": 12, "third": "Al", "third_percent": 17, "fourth": "Ge", "fourth_percent": 13, "nitrogen": 0}, "nominal_atomic_percent": {"Al": 5.95, "Ge": 4.55, "O": 64.97, "Si": 20.32, "Y": 4.2}, "method": "One cell of this glass, which learned potentials quenched from the melt and DFT then relaxed. One cell's values scatter about the glass's. Springs kept the hot anions from pairing. So fast a quench leaves more disorder than a real glass has, and the composition may really crystallise or unmix. VASP then calculated the cells in r²SCAN+rVV10 at one k-point, without spin. A cell counts as relaxed if no force is over 0.15 eV/Å. A learned potential proposes how the ions follow a strain or a field, and directions in which it slides are pinned. That can leave one cell's modulus a fifth too high. The moduli are Voigt's averages, an upper bound. Neighbours are counted within 1.32 times the cation's usual distance to its three nearest anions, and their means are over the cations. The mean bond length averages each kind of bond's median. The formation energy is from the elements' crystals and molecules, whose runs had their own cutoff and k-meshes, with no correction. The electrons' responses are plain r²SCAN's. The spectrum is of independent electrons on a finer mesh, with the empty bands raised by HSE06's shift. Tauc's line is fitted where α is 30,000 to 200,000 per cm, and no gap is given where it ends well below the cells' lowest transitions. The index is at 633 nm, from ε∞ in a finite field, with that spectrum's dispersion.", "check_against_measurements": {"summary": "Against measurements on dense films and bulk glasses of oxides and oxynitrides, this method's mean error, and its root-mean-square error in a change, were: density 1% low and 5% (45 cases); Young's modulus 18% low and 21% (29 cases); index 1% high and 3% (34 cases); dielectric constant κ 3% low and 37% (76 cases); Tauc gap 13% low and 23% (31 cases, and 1 with no value). Over amorphous materials of all sorts, they were 1% high and 2% for 50 bond lengths, and 1% high and 13% for 53 coordination numbers. No formation energy or thermal conductivity was compared.", "properties": {"density": {"bar": "met", "least_change_taken_as_resolved": "12%"}, "Young's modulus": {"bar": "missed, with an error in a change of 21% (23% among films), against a bar of 11% and 64% for predicting no change", "least_change_taken_as_resolved": "26%"}, "refractive index": {"bar": "missed, with an error in a change of 4.1% among films, against a bar of 3.5% and 19% for predicting no change", "least_change_taken_as_resolved": "7%"}, "dielectric constant κ": {"bar": "missed, with an error in a change of 37% (45% among films), against a bar of 15% and 90% for predicting no change", "least_change_taken_as_resolved": "45%"}, "Tauc gap": {"bar": "missed, with an error in a change of 23%, against a bar of 9% and 39% for predicting no change", "least_change_taken_as_resolved": "26%"}, "mean bond length": {"bar": "missed, with an error in a change of 2.7% among films, against a bar of 2% and 22% for predicting no change", "least_change_taken_as_resolved": "4%"}, "mean coordination number": {"bar": "missed, with an error in a change of 13% (15% among films), against a bar of 10% and 69% for predicting no change", "least_change_taken_as_resolved": "17%"}}}, "atoms_in_the_cell": {"Al": 6, "Ge": 5, "O": 65, "Si": 20, "Y": 4}, "density_g_per_cm3": 2.965, "youngs_modulus_gpa": 59.291, "mean_coordination": 4.286, "mean_bond_length_angstrom": 1.802, "formation_energy_ev_per_atom": -2.896, "static_dielectric_constant": 6.257, "refractive_index": 1.586, "tauc_gap_ev": 6.228, "bulk_modulus_gpa": 35.908, "shear_modulus_gpa": 24.204, "electronic_dielectric_constant": 2.48, "hse06_gap_between_levels_at_gamma_ev": 5.632, "failures": [], "structure_from_the_learned_potential": {"cubic_cell_side_angstrom": 11.184, "positions_angstrom": {"Al": [[2.557, 4.602, 6.272], [7.189, 3.226, 0.405], [10.984, 7.27, 3.708], [8.34, 8.053, 2.095], [4.173, 7.499, 4.148], [1.485, 1.254, 0.859]], "Ge": [[6.605, 1.237, 8.76], [4.264, 2.533, 7.567], [7.944, 6.822, 8.964], [6.512, 9.827, 3.982], [3.38, 6.976, 1.124]], "O": [[4.61, 6.37, 5.413], [9.597, 2.936, 7.984], [9.443, 10.299, 9.721], [6.244, 4.659, 0.727], [7.076, 9.813, 10.769], [8.931, 3.423, 0.07], [4.734, 6.696, 0.094], [5.883, 1.988, 7.359], [7.917, 9.621, 2.959], [9.448, 5.166, 6.433], [9.692, 2.97, 2.488], [0.18, 9.431, 8.371], [0.902, 0.59, 2.38], [7.017, 2.224, 1.88], [2.513, 2.622, 0.256], [7.088, 7.777, 7.737], [7.084, 6.784, 10.409], [1.461, 3.366, 6.818], [6.397, 0.411, 3.573], [10.982, 4.777, 0.918], [9.079, 9.402, 7.131], [1.32, 7.233, 9.135], [8.72, 2.328, 4.734], [4.289, 4.089, 6.597], [11.068, 2.091, 0.339], [1.455, 2.118, 9.108], [6.912, 7.097, 1.751], [9.502, 7.224, 2.99], [2.443, 5.447, 0.999], [5.159, 8.874, 3.722], [1.526, 10.45, 4.768], [4.445, 9.538, 11.091], [8.858, 0.338, 0.635], [5.367, 4.161, 4.123], [2.483, 4.306, 4.555], [10.933, 3.941, 4.518], [7.145, 2.239, 10.097], [5.432, 0.162, 9.467], [5.632, 0.271, 1.019], [1.341, 1.839, 4.539], [10.313, 0.288, 4.306], [0.252, 0.945, 7.125], [3.038, 1.388, 7.098], [9.447, 7.708, 9.127], [4.379, 2.016, 2.541], [2.054, 4.668, 9.619], [3.983, 2.99, 9.225], [0.898, 6.214, 2.938], [0.148, 8.213, 5.076], [2.379, 8.337, 0.717], [10.954, 5.166, 8.569], [8.523, 4.92, 4.087], [2.612, 9.402, 9.357], [9.178, 8.808, 0.756], [8.139, 0.712, 8.148], [6.821, 5.103, 6.133], [1.432, 3.621, 2.503], [2.095, 8.791, 6.855], [4.04, 6.511, 2.684], [2.022, 5.902, 7.19], [2.133, 10.99, 0.158], [2.618, 8.123, 4.382], [8.21, 7.289, 5.47], [7.036, 9.684, 5.674], [8.317, 5.142, 8.72]], "Si": [[9.624, 4.549, 7.928], [0.736, 0.416, 3.966], [1.09, 5.115, 1.822], [1.218, 3.376, 4.136], [5.649, 10.549, 10.881], [5.731, 1.265, 2.279], [10.252, 3.342, 0.98], [8.214, 5.655, 5.512], [7.835, 8.518, 6.483], [6.266, 6.301, 0.522], [8.636, 10.053, 11.154], [1.484, 1.893, 7.47], [1.295, 5.703, 8.61], [2.482, 3.124, 9.915], [9.424, 3.58, 4.02], [2.831, 9.625, 10.942], [9.826, 9.172, 8.582], [5.342, 4.95, 5.486], [1.596, 8.655, 8.379], [1.602, 8.905, 5.304]], "Y": [[9.451, 1.627, 9.84], [8.711, 0.727, 2.812], [3.97, 4.096, 2.567], [9.478, 1.073, 6.39]]}}, "structure_relaxed_by_dft": {"cubic_cell_side_angstrom": 11.161, "positions_angstrom": {"Al": [[2.553, 4.598, 6.246], [7.167, 3.219, 0.397], [10.976, 7.258, 3.738], [8.336, 8.036, 2.096], [4.16, 7.472, 4.145], [1.473, 1.274, 0.865]], "Ge": [[6.584, 1.221, 8.746], [4.241, 2.503, 7.537], [7.921, 6.813, 8.946], [6.494, 9.817, 3.975], [3.366, 6.97, 1.123]], "O": [[4.587, 6.339, 5.404], [9.578, 2.935, 7.957], [9.459, 10.278, 9.698], [6.2, 4.641, 0.738], [7.083, 9.786, 10.724], [8.904, 3.424, 0.057], [4.719, 6.692, 0.093], [5.866, 1.964, 7.334], [7.898, 9.607, 2.942], [9.439, 5.184, 6.41], [9.67, 2.973, 2.474], [0.201, 9.398, 8.33], [0.856, 0.597, 2.368], [7.006, 2.228, 1.878], [2.52, 2.628, 0.266], [7.065, 7.785, 7.731], [7.066, 6.758, 10.393], [1.471, 3.354, 6.808], [6.382, 0.42, 3.576], [10.946, 4.798, 0.912], [9.072, 9.384, 7.108], [1.351, 7.224, 9.127], [8.693, 2.321, 4.716], [4.276, 4.063, 6.573], [11.055, 2.112, 0.33], [1.436, 2.112, 9.099], [6.909, 7.076, 1.76], [9.498, 7.237, 3.017], [2.431, 5.444, 0.986], [5.149, 8.845, 3.732], [1.527, 10.424, 4.753], [4.443, 9.506, 11.105], [8.859, 0.336, 0.629], [5.365, 4.141, 4.104], [2.477, 4.294, 4.534], [10.901, 3.935, 4.508], [7.124, 2.231, 10.076], [5.407, 0.147, 9.455], [5.662, 0.256, 1.026], [1.328, 1.832, 4.527], [10.28, 0.267, 4.309], [0.229, 0.932, 7.118], [3.012, 1.349, 7.085], [9.431, 7.69, 9.106], [4.354, 1.999, 2.518], [2.057, 4.659, 9.594], [3.974, 2.97, 9.199], [0.897, 6.202, 2.948], [0.154, 8.185, 5.121], [2.358, 8.333, 0.733], [10.929, 5.167, 8.559], [8.49, 4.918, 4.065], [2.621, 9.406, 9.354], [9.177, 8.773, 0.75], [8.121, 0.692, 8.142], [6.81, 5.083, 6.125], [1.409, 3.61, 2.482], [2.145, 8.784, 6.847], [4.036, 6.491, 2.679], [2.0, 5.896, 7.157], [2.14, 10.99, 0.177], [2.602, 8.099, 4.36], [8.161, 7.29, 5.45], [7.031, 9.703, 5.666], [8.288, 5.131, 8.689]], "Si": [[9.603, 4.549, 7.904], [0.722, 0.408, 3.959], [1.081, 5.115, 1.817], [1.209, 3.369, 4.117], [5.65, 10.512, 10.865], [5.724, 1.264, 2.277], [10.225, 3.356, 0.969], [8.192, 5.655, 5.493], [7.811, 8.521, 6.472], [6.248, 6.288, 0.53], [8.643, 10.026, 11.125], [1.466, 1.878, 7.46], [1.296, 5.697, 8.591], [2.478, 3.116, 9.896], [9.391, 3.578, 4.004], [2.83, 9.62, 10.941], [9.825, 9.15, 8.554], [5.332, 4.922, 5.476], [1.627, 8.643, 8.366], [1.611, 8.887, 5.309]], "Y": [[9.452, 1.623, 9.808], [8.704, 0.716, 2.801], [3.992, 4.085, 2.53], [9.436, 1.06, 6.371]]}}, "run_times": ["melt and quench on the learned potential PET-MAD-S 1.6 (with VASP's single points, to correct its pressure), 6 runs (97 to 100 atoms): 5,513 to 13,666 s each on 4 vCPUs (AMD EPYC).", "r²SCAN+rVV10 relaxation in VASP, 6 runs (97 to 100 atoms): 513 to 1,332 s each on 16 vCPUs (AMD EPYC, Intel Xeon).", "r²SCAN response to a field in VASP, 4 runs (97 to 100 atoms): 961 to 1,974 s each on 16 vCPUs (AMD EPYC, Intel Xeon).", "r²SCAN+rVV10 force constants in VASP, 4 runs (97 to 100 atoms): 909 to 1,380 s each on 16 vCPUs (AMD EPYC, Intel Xeon).", "r²SCAN+rVV10 elastic constants in VASP, 6 runs (97 to 100 atoms): 1,194 to 2,315 s each on 16 vCPUs (AMD EPYC, Intel Xeon).", "HSE06 levels in VASP, 4 runs (97 to 100 atoms): 211 to 485 s each on 16 vCPUs (AMD EPYC).", "r²SCAN optical spectrum in VASP, 4 runs (97 to 100 atoms): 515 to 748 s each on 16 vCPUs (AMD EPYC, Intel Xeon).", "r²SCAN response to a field in VASP (again, by damped steps, as the Born charges had missed their sum rule) (100 atoms): 3,288 s on 16 vCPUs (AMD EPYC)."]}